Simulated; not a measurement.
{"formula": "SrPd9Ga3", "space_group": "C2/m", "property": "optical response and colour of a metal", "method": {"name": "r²SCAN", "program": "dft", "known_error": "In our tests on 21 metals, its reflectance near 633 nm missed the measured one by 4 percentage points in the median, but by 19 to 28 in copper, TiN and AuAl₂, and in an earlier test by 38 in VN."}, "notes": ["The spectrum is that of independent particles, without local fields or spin–orbit coupling. The free electrons' damping isn't calculated, but taken as 0.1 eV. The transitions between bands are smeared by 0.1 eV, and their lifetimes, which would smooth peaks and dips, are left out.", "A reflectance is a flat surface's at normal incidence, and the colour is that of its mirror reflection in daylight. They and ε are means over polarisations. The film is free-standing and has that mean ε, and the sunlight is AM1.5G. The sphere is far smaller than the wavelength, and a value for a range is a mean over photon energy.", "The lowest plasmon is taken as the first energy at which ε₁ rises through zero with an ε₂ under 2, or under 5 if that zero is sharp."], "values": {"unscreened_plasma_energy_of_free_electrons_eV": 3.95, "least_unscreened_plasma_energy_over_polarisations_eV": 3.74, "polarisation_of_plasmon_and_onset": "in the direction in which the crystal conducts best", "lowest_plasmon_eV": null, "interband_onset_eV": null, "reflectance_percent": {"450 nm": 55, "550 nm": 56, "633 nm": 58, "650 nm": 58}, "permittivity_at_633_nm": {"ε1": -4.2, "ε2": 19}, "interband_ε2": {"0.5 eV": 74, "0.75 eV": 42, "1 eV": 30, "1.25 eV": 27, "1.5 eV": 25, "2 eV": 18, "3 eV": 11, "5 eV": 4.9}, "plasmonic_quality_−ε1/ε2_at_633_nm": 0.22, "colour_CIELAB": {"L*": 80, "a*": 1, "b*": 1, "C*": 2}, "sunlight_absorbed_by_an_opaque_piece_percent": 39, "daylight_through_a_10_nm_film_percent": 25, "width_of_hyperbolic_range_eV": 0.0, "absorption_of_a_small_sphere_in_water_um2_per_um3": {"400 to 700 nm": 18, "700 to 1350 nm": 5.4}, "mean_interband_ε2_from_800_to_2500_nm": 36}, "structure": {"cell": {"a": 5.287, "b": 12.907, "c": 6.583, "beta": 110.09}, "sites": [["Sr", "2a", 0, 0, 0], ["Pd", "2c", 0, 0, 0.5], ["Pd", "8j", 0.095, 0.387, 0.2241], ["Pd", "8j", 0.1442, 0.1794, 0.3348], ["Ga", "2d", 0, 0.5, 0.5], ["Ga", "4e", 0.25, 0.25, 0]], "relaxed_in": "r²SCAN", "starting_structure": "a calculated one from the Alexandria database"}, "ground_state": {"method": "r²SCAN", "program": "dft", "energy_above_hull_meV_per_atom": 49, "magnetic_order": "none"}, "notes_on_the_results": {"notes": ["The free electrons' plasma energy is 3.95 eV (4.2 at 51° from a, 3.9 along b and 3.7 at 30° from c). The plasmon is given for light polarised in the direction in which the crystal conducts best. That polarisation's ε₁ first rises through zero at 6.48 eV, but with an ε₂ of 2.9 that is too damped to count as a plasmon. With such a loss a zero counts only if its width is under a fifth of its energy, and this one's width is 3.95 eV. That polarisation has no plasmon up to 24 eV.", "For light polarised in the direction in which the crystal conducts best, the ε₂ of the transitions between bands is already over 1 at 0.3 eV, the lowest energy that is looked at, so no onset is given.", "At 633 nm, depending on the polarisation, the reflectance runs from 55 to 61%, a contrast of 5 points by the unrounded values.", "The absorption of a small sphere of it in water has no strong, clear peak between 0.5 and 5 eV, but rises to 98 μm² per μm³ by 5 eV. The sphere's plasmon needs ε₁ near −3.5 and a small ε₂.", "From 6.19 eV to 7.22 eV, ε₁ is negative for one polarisation and positive for another, and that is the widest of several such stretches. But to count as hyperbolic it has to be larger in size than ε₂ in both, and no such range is 0.05 eV wide. Within that stretch it comes nearest at 6.65 eV, where ε is −0.42 + 3.4i at 20° from c and 0.35 + 2.9i along b."]}, "run_times": {"this_property": ["r²SCAN single point with independent-particle optics (13 atoms, 320 k-points, 221 bands, k·p interpolation between the k-points): 2.8 min on 16 vCPUs (Intel Xeon)."]}}